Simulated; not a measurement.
{"material": "Al3Sc", "space_group": "Pm-3m (221)", "method": "Plane-wave PAW DFT in our DFT code, on a perfect, fully ordered crystal, which may really be disordered, or stable only at another pressure or temperature. The main method, r²SCAN, relaxed it at 0 K within its space group, and searched its primitive cell for a lower electronic or magnetic state. Its Fermi surface is in r²SCAN, PBEsol, LAK (the meta-GGA of Lebeda, Aschebrock and Kümmel) and HSE06, all from that structure and any moments, with no further search. Spin–orbit coupling is left out unless it's named. The interpolated bands were cut into sheets at a row of energies, for a thermal mean at 295 K, and Chambers's formula was summed over the electrons' semiclassical orbits on them, without magnetic breakdown. Except in any section on phonons, the scattering isn't calculated. Every state is assumed to have either the same mean free path λ or the same relaxation time, whose size then cancels from the weak-field Hall coefficient.", "definitions": "The Hall tensor R is that of E = (R B) × J, and is negative for electrons. Its mean is a third of its trace. The Hall density is 1/|eR|, from that mean, and counts the carriers only for a single round pocket. ρλ is the resistivity times an equal path, and its mean is that of the mean conductivity. The Hall mobility is the size of the mean R over the mean resistivity, so in an anisotropic metal it mixes directions. It's left out where the anisotropy is extreme, or puts it above the mobility for every choice of axes. The ballistic conductance is per area of the named plane. x lies along a, y in the plane of a and b, and z at right angles to both.", "tests": "Our tests, as shares of a Hall tensor's largest component (or of 0.5e-10 m³/C, if that is more), for assumed scattering: in the main method, finer meshes and sheets moved about 4,000 metals' tensors at 0 K by a median 0.3%, about one in 100 by over 10%, and the worst by 56%. Our own sum over the triangles stands in for the orbits where the usual sheets failed, where ρλ differs over tenfold between directions, or where the tensors at 0 and 295 K lie very far apart. In PBEsol, VASP with BoltzTraP2 repeated 131 cells of up to 8 atoms within a median 2.5% for equal paths and 5% for equal times, though a tenth were over about 20% off, and the worst 73%. The finer settings moved the mean transverse magnetoresistance at 100 T nm by a median 0.3% of itself and up to 20%, where it's over 0.001%. HSE06's k-mesh is twice as coarse as the others', and neither it nor the phonons' meshes were tested.", "lab_check": "Our Hall coefficients missed their lab check, which was fixed beforehand for equal paths. In 15 nonmagnetic compounds at room temperature, two of them silicides and none an aluminide, the main method's differed from the measured ones by a median 59%, with one sign wrong, and 5 of 14 elements' signs were wrong too. For equal times the compounds' differed by 57%, with no sign wrong. With the phonons' own scattering they differed by 39%, with no sign wrong, in the 14 that gave a value. Most of the measurements are of films or were read off figures, and three doubtful ones were left out. Other studies of three of our worst misses, which we looked for only afterwards, differ from those used by up to tenfold and lie nearer to ours, so these figures may overstate our errors up to twofold.", "series": ["Wiring metals, liners' compounds and the leading candidates: Hall coefficients", "The Al–Sc system: Hall coefficients", "Crystals in Pm-3m with 3 Al and 1 X in the primitive cell: Hall coefficients", "Crystals in Pm-3m with 1 Sc and 3 X in the primitive cell: Hall coefficients"], "doubts": ["Some of these results are doubtful; see the notes after them."], "with_the_phonons'_scattering": {"method": "The linearised Boltzmann equation was solved at 295 K, at each functional's own 0 K lattice and without spin–orbit coupling, with harmonic phonons and their couplings from density-functional perturbation theory. It leaves out thermal expansion, anharmonicity, defects and all other scattering. The mean free path is ρλ over the resistivity, averaged over three axes.", "by_method": {"r²SCAN": {"Hall_coefficient_1e-10_m3_C": -2.01, "resistivity_uohm_cm": 6.12, "mean_free_path_nm": 21.5, "Hall_mobility_cm2_V_s": 33.0, "cell_lengths_A": [4.087, 4.087, 4.087]}, "PBEsol": {"Hall_coefficient_1e-10_m3_C": -2.01, "resistivity_uohm_cm": 6.19, "mean_free_path_nm": 21.1, "Hall_mobility_cm2_V_s": 32.0, "cell_lengths_A": [4.071, 4.071, 4.071]}, "RPBE": {"Hall_coefficient_1e-10_m3_C": -2.23, "resistivity_uohm_cm": 7.24, "mean_free_path_nm": 18.4, "Hall_mobility_cm2_V_s": 31.0, "cell_lengths_A": [4.138, 4.138, 4.138]}}, "the_resistivity's_lab_check": "This method missed its lab check. At room temperature the main method differed from the measured phonon-limited resistivities of 10 compounds by a factor of 1.6 on average (7 too low). Studies of one compound can differ by 70%. It differed from 16 less certain values, most of which include defects' resistance, by a factor of 1.9 on average (15 too low)."}, "Hall_coefficient_at_295_K_for_assumed_scattering_1e-10_m3_C": {"r²SCAN": {"equal_mean_free_paths": -0.25, "equal_relaxation_times": -2.69}, "PBEsol": {"equal_mean_free_paths": -0.318, "equal_relaxation_times": -2.68}, "LAK": {"equal_mean_free_paths": -0.231, "equal_relaxation_times": -2.71}, "HSE06": {"equal_mean_free_paths": -0.301, "equal_relaxation_times": -2.66}}, "its_mean_for_equal_paths": {"sign": "All 4 methods with a value have it negative, though they share that assumption.", "range_across_methods_1e-10_m3_C": 0.087, "as_percent_of_their_mean_size": 32.0}, "from_that_mean": {"r²SCAN": {"sign": "as of electrons", "Hall_density_1e22_per_cm3": 25.0, "Hall_density_per_atom": 4.26, "Hall_mobility_for_each_nm_of_path_cm2_V_s": 0.19}, "PBEsol": {"sign": "as of electrons", "Hall_density_1e22_per_cm3": 19.7, "Hall_density_per_atom": 3.35, "Hall_mobility_for_each_nm_of_path_cm2_V_s": 0.242}, "LAK": {"sign": "as of electrons", "Hall_density_1e22_per_cm3": 27.0, "Hall_density_per_atom": 4.61, "Hall_mobility_for_each_nm_of_path_cm2_V_s": 0.175}, "HSE06": {"sign": "as of electrons", "Hall_density_1e22_per_cm3": 20.8, "Hall_density_per_atom": 3.54, "Hall_mobility_for_each_nm_of_path_cm2_V_s": 0.226}}, "by_band_in_r²SCAN_for_equal_paths": {"about": "The bands near the Fermi level, upwards in energy, but for those with next to no part. Two that a screw axis sticks together on a face of the zone count as one.", "bands": [{"percent_of_the_conductivity": 65.1, "part_of_the_mean_Hall_coefficient_1e-10_m3_C": 0.996}, {"percent_of_the_conductivity": 34.9, "part_of_the_mean_Hall_coefficient_1e-10_m3_C": -1.25}]}, "magnetoresistance": {"about": "The rise of the resistivity in a field, in % and to no finer than 0.001, for equal paths. It depends only on the field times the path. A mean is over fields and currents along x, y and z. These values have no lab check.", "transverse_mean": {"r²SCAN": {"100 T nm": 0.44, "1000 T nm": 18.0}, "PBEsol": {"100 T nm": 0.48, "1000 T nm": 18.0}, "LAK": {"100 T nm": 0.44, "1000 T nm": 19.0}, "HSE06": {"100 T nm": 0.44, "1000 T nm": 18.0}}, "longitudinal_mean": {"r²SCAN": {"100 T nm": 0.3, "1000 T nm": 12.0}, "PBEsol": {"100 T nm": 0.32, "1000 T nm": 12.0}, "LAK": {"100 T nm": 0.29, "1000 T nm": 12.0}, "HSE06": {"100 T nm": 0.29, "1000 T nm": 11.0}}}, "Fermi_surface": {"r²SCAN": {"rho_lambda_1e-16_ohm_m2": 13.2, "mean_speed_1e5_m_s": 9.46, "ballistic_conductance_1e15_S_m2": {"(001)": 0.581, "(110)": 0.571, "(111)": 0.545}}, "PBEsol": {"rho_lambda_1e-16_ohm_m2": 13.1, "mean_speed_1e5_m_s": 8.82, "ballistic_conductance_1e15_S_m2": {"(001)": 0.582, "(110)": 0.574, "(111)": 0.547}}, "LAK": {"rho_lambda_1e-16_ohm_m2": 13.2, "mean_speed_1e5_m_s": 9.73, "ballistic_conductance_1e15_S_m2": {"(001)": 0.58, "(110)": 0.57, "(111)": 0.545}}, "HSE06": {"rho_lambda_1e-16_ohm_m2": 13.3, "mean_speed_1e5_m_s": 10.6, "ballistic_conductance_1e15_S_m2": {"(001)": 0.577, "(110)": 0.565, "(111)": 0.54}}}, "at_0_K": {"Hall_coefficient_1e-10_m3_C": {"r²SCAN": {"equal_mean_free_paths": -0.249, "equal_relaxation_times": -2.68}}, "largest_change_of_a_component_with_finer_meshes_and_sheets_in_r²SCAN": {"equal_mean_free_paths": {"1e-10_m3_C": 0.002, "percent_of_the_largest_component": 0.7}, "equal_relaxation_times": {"1e-10_m3_C": 0.001, "percent_of_the_largest_component": 0.0}}}, "second_code": {"method": "VASP 6.6.1's PBEsol bands on the same structure, interpolated by BoltzTraP2 and summed at 295 K by our own code. That interpolation converges slowly where bands cross, so its values on a coarser mesh are given too.", "Hall_coefficient_1e-10_m3_C_from_2300_distinct_k_points": {"equal_mean_free_paths": -0.29, "equal_relaxation_times": -2.68}, "Hall_coefficient_1e-10_m3_C_from_969_distinct_k_points": {"equal_mean_free_paths": -0.282, "equal_relaxation_times": -2.67}, "largest_difference_from_dft's_PBEsol_as_percent_of_its_largest_component": {"equal_mean_free_paths": 8.6, "equal_relaxation_times": 0.0}}, "copper_calculated_likewise": {"Hall_coefficient_at_295_K_1e-10_m3_C": {"with_the_phonons'_scattering": {"r²SCAN": -0.399, "PBEsol": -0.389, "RPBE": -0.477}, "equal_mean_free_paths": {"r²SCAN": -0.357, "PBEsol": -0.358, "LAK": -0.35, "HSE06": -0.375}, "equal_relaxation_times": {"r²SCAN": -0.452, "PBEsol": -0.453, "LAK": -0.444, "HSE06": -0.472}}, "transverse_magnetoresistance_at_100_T_nm_percent": {"r²SCAN": 0.027, "PBEsol": 0.027, "LAK": 0.027, "HSE06": 0.028}}, "structure_in_r²SCAN": {"conventional_cell": {"lengths_A": [4.0866, 4.0866, 4.0866], "angles_deg": [90.0, 90.0, 90.0]}, "primitive_vectors_A": [[4.0866, 0.0, 0.0], [0.0, 4.0866, 0.0], [0.0, 0.0, 4.0866]], "fractional_sites": [["Sc", 0.0, 0.0, 0.0], ["Al", 0.0, 0.5, 0.5], ["Al", 0.5, 0.0, 0.5], ["Al", 0.5, 0.5, 0.0]]}, "notes_on_the_results": {"doubts": ["In r²SCAN its bands' parts of the mean Hall coefficient for equal paths nearly cancel, so unequal scattering could change even its sign."]}, "run_times": ["r²SCAN relaxation of the crystal, with a search for lower electronic states, in our DFT code (4 atoms): 15 s on 16 vCPUs (AMD EPYC).", "r²SCAN Fermi sheets at 295 K, with their orbits in a magnetic field, in our DFT code (4 atoms): 28 s on 16 vCPUs (AMD EPYC).", "r²SCAN Fermi sheets at 0 K, with their orbits in a magnetic field, in our DFT code, 2 runs (4 atoms): 9 to 11 s each on 16 vCPUs (AMD EPYC, Intel Xeon).", "PBEsol Fermi sheets at 295 K, with their orbits in a magnetic field, in our DFT code (4 atoms): 25 s on 16 vCPUs (AMD EPYC).", "LAK Fermi sheets at 295 K, with their orbits in a magnetic field, in our DFT code (4 atoms): 61 s on 16 vCPUs (Intel Xeon).", "HSE06 Fermi sheets at 295 K, with their orbits in a magnetic field, in our DFT code (4 atoms): 87 s on 16 vCPUs (Intel Xeon).", "r²SCAN phonons and their Hall coefficient, in our DFT code (4 atoms): 278 s on 32 vCPUs (AMD EPYC).", "PBEsol relaxation of the crystal, with a search for lower electronic states, in our DFT code (4 atoms): 10 s on 32 vCPUs (AMD EPYC).", "PBEsol phonons and their Hall coefficient, in our DFT code (4 atoms): 155 s on 32 vCPUs (AMD EPYC).", "RPBE relaxation of the crystal, with a search for lower electronic states, in our DFT code (4 atoms): 12 s on 32 vCPUs (AMD EPYC).", "RPBE phonons and their Hall coefficient, in our DFT code (4 atoms): 311 s on 32 vCPUs (Intel Xeon)."]}